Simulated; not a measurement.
{"title": "Diffusion of Mn through β-W, by vacancies", "series": ["Guests in β-W, on the host's site", "Mn in elemental metals, on the host's site"], "method": "Plane-wave PAW DFT in our DFT code, in a neutral periodic cell of the ideal crystal, of fixed size, at 0 K, with no zero-point energy or spin–orbit coupling. The learned potential PET-OMat-S 1.0 proposed starting structures, and gives none of the values. r²SCAN relaxed them with quicker settings: a 2×2×2 k-mesh, a smearing of 0.2 eV, coarser grids, larger cores for a host's late metals, and plane waves that fade out around 390 eV. r²SCAN's energies are single points at those structures, on a 5×5×5 mesh (interpolated from a coarser one) with that cutoff at 510 eV and a search for lower electronic and magnetic states, and are extrapolated from a smearing of 0.1 eV to none. PBEsol, RPBE and optB86b-vdW gave single points on the coarse mesh, with spin only where r²SCAN has moments and with those structures stretched to each one's own lattice, and take r²SCAN's correction for the mesh.", "search": "The potential found 16 forms and tried 53 paths between them. r²SCAN then made 25 relaxations, screened the saddles that could matter by single points, and made 13 climbing-image elastic bands, from bent starts. No saddle's vibrations were calculated. The search allows one vacancy, within 5.1 Å of the guest, and at most one host atom on a wrong site, so it leaves out clusters of vacancies. This is diffusion through the perfect lattice, while in a real film grain boundaries are often much faster.", "definitions": "The migration barrier is the highest saddle of the lowest path found on which the guest can travel without end, over the defect's lowest form. The pair has to travel as a whole, so the vacancy must also get round the guest, or leave it and come back. A binding energy is positive where the two attract. The activation energies are the highest saddle over the lone guest on its site, with and without the cost of making the vacancy, and hold at low temperature while few guests are paired. But where a vacancy costs less than the binding energy, most guests on these sites are paired in equilibrium, so the one with equilibrium vacancies counts from the pair, and equals the migration barrier. Clusters aren't allowed for. A guest that prefers another sort of site has to pay that difference too. A removed host atom joins the host. A relaxation volume is by how much the defect would swell a free crystal, and directions are on the conventional cell's three axes.", "known_errors": "Against measurements, the main method's activation energies were 7% off on average (0.23 eV, and at worst 32% too low, for Pt in Pt) for self-diffusion in 9 metals, and 6% off on average (0.22 eV, and at worst 17% too high, for Al in Zr) for 14 solutes in Ni, W, Ti and Zr. Differences between guests in one host were off by 0.28 eV, which is 74% of their mean size, and 10 of the 11 over 0.3 eV had the right sign. That misses our mark for the differences. The barrier wasn't checked apart from the other terms. In tests, a final mesh 1.6 times as dense moved 9 barriers by 0.01 eV on average (0.4% of their size, and 0.03 eV at most), and 21 vacancies' formation energies by 0.03 eV on average (1.4% of their size, and 0.13 eV at most). Cells of twice the size moved 14 barriers by 0.09 eV on average (3.0% of their size, and 0.39 eV at most), and 12 vacancies' formation energies by 0.07 eV on average (2.3% of their size, and 0.29 eV at most). VASP in our DFT code's place moved 7 barriers by 0.01 eV on average (0.3% of their size, and 0.02 eV at most), and 4 vacancies' formation energies by 0.01 eV on average (0.3% of their size, and 0.02 eV at most). The search can miss a lower path or form. Of 53 routes that a test searched again, twice as hard and with other potentials, 4 ended with a saddle or a resting form over 0.1 eV lower, and 2 with one that much higher, by up to 23% of the barrier. Binding energies are less sure in proportion. The denser mesh moved 7 of them by 0.03 eV on average (9% of their size, and 0.06 eV at most), and the larger cells moved 10 by 0.04 eV (10%, and 0.14 eV at most).", "host": {"name": "β-W", "structure": "A15 (the β phase)", "space_group": "Pm-3n (223)", "r²SCAN lattice constants, Å": [5.054, 5.054, 5.054], "r²SCAN bulk modulus, GPa": 314, "supercell": "128 sites, at least 14.29 Å from their images"}, "values": {"migration barrier, eV": {"r²SCAN": 2.96, "PBEsol": 2.76, "RPBE": 2.73, "optB86b-vdW": 2.68}, "vacancy's formation energy, eV": {"r²SCAN": 3.76, "PBEsol": 3.75, "RPBE": 3.47, "optB86b-vdW": 3.61}, "activation energy with equilibrium vacancies, eV": {"r²SCAN": 6.69, "PBEsol": 6.51, "RPBE": 6.18, "optB86b-vdW": 6.29}, "binding energy of the lowest pair, eV": {"r²SCAN": 0.03, "PBEsol": -0.01, "RPBE": 0.02, "optB86b-vdW": 0.0}, "activation energy at a fixed concentration of vacancies, eV": {"r²SCAN": 2.93, "PBEsol": 2.76, "RPBE": 2.71, "optB86b-vdW": 2.68}, "the path's highest hop that moves the guest": {"in which": "the guest moves 2.76 Å", "its top over the lowest pair, eV": {"r²SCAN": 2.16, "PBEsol": 2.58, "RPBE": 2.27, "optB86b-vdW": 2.43}}, "directions": "That barrier is for travel in all three dimensions.", "agreement": "r²SCAN, PBEsol, RPBE and optB86b-vdW put the migration barrier from 2.68 to 2.96 eV, a spread of 9% of r²SCAN's value."}, "rates": {"about": "Each is log₁₀ of a rate in s⁻¹, as ν exp(−E/kT) with that functional's energy. ν is 3 THz, the frequency in a sine-shaped well of the limiting hop's r²SCAN height, length and mass. That leaves out the entropy and the number of equivalent hops, which can add two or more decades, and an error of 0.1 eV is 0.75 decades at 400 °C.", "one pair's passages over the highest saddle": {"100 °C": {"r²SCAN": -27.4, "PBEsol": -24.7, "RPBE": -24.3, "optB86b-vdW": -23.6}, "400 °C": {"r²SCAN": -9.7, "PBEsol": -8.1, "RPBE": -7.9, "optB86b-vdW": -7.5}, "800 °C": {"r²SCAN": -1.4, "PBEsol": -0.5, "RPBE": -0.3, "optB86b-vdW": -0.1}}, "one guest atom's, with equilibrium vacancies": {"100 °C": {"r²SCAN": -77.9, "PBEsol": -75.5, "RPBE": -71.0, "optB86b-vdW": -72.4}, "400 °C": {"r²SCAN": -37.6, "PBEsol": -36.3, "RPBE": -33.8, "optB86b-vdW": -34.6}, "800 °C": {"r²SCAN": -18.9, "PBEsol": -18.1, "RPBE": -16.5, "optB86b-vdW": -17.0}}}, "the lowest form, in r²SCAN": {"form": "The guest is on a site of W, 0.01 Å from its centre. Empty site: W (4.6 Å from the guest).", "guest's nearest atoms' distances, Å": {"W": [2.77, 2.78, 2.79, 2.8, 2.8, 2.8, 2.8, 2.8, 2.8, 2.8, 2.8, 2.87]}, "guest's Bader charge, e": 0.09, "guest's Bader volume, Å³": 12.0, "guest's moment, μB": 2.61, "relaxation volume, Å³": -10.4, "guest's moment in the other methods, μB": {"PBEsol": 0.0, "RPBE": 1.51, "optB86b-vdW": 0.76}, "atoms around the guest (x y z from it, Å)": "W 1.18 0.00 -2.51; W -2.48 1.26 -0.01; W -2.48 -1.26 -0.01; W -1.25 0.00 2.50; W 0.01 -2.50 1.25; W 0.01 2.50 1.25; W -0.01 2.50 -1.26; W -0.01 -2.50 -1.26; W 2.50 1.26 -0.01; W 1.27 0.00 2.50; W 2.50 -1.26 -0.01; W -1.40 0.00 -2.50"}, "the highest saddle, in r²SCAN": {"on a hop in which": "an atom of W moves 2.69 Å", "that atom's nearest atoms' distances, Å": {"W": [2.51, 2.59, 2.73, 2.74, 2.97, 3.15, 3.21], "Mn": [2.62]}, "guest's nearest atoms' distances, Å": {"W": [2.47, 2.59, 2.62, 2.7, 2.71, 2.85, 2.93, 2.97, 2.99, 3.01, 3.04, 3.1]}, "guest's Bader charge, e": 0.24, "guest's Bader volume, Å³": 11.6, "guest's moment, μB": 2.68, "relaxation volume, Å³": -9.3, "guest's moment in the other methods, μB": {"PBEsol": 0.0, "RPBE": 1.55, "optB86b-vdW": 0.75}, "atoms around the guest (x y z from it, Å)": "W 2.47 0.12 -0.13; W -2.59 0.01 -0.05; W -1.28 1.40 -1.81; W 1.22 -2.40 -0.13; W -1.29 0.12 2.38; W 1.15 2.60 -0.20; W 1.24 -1.15 2.40; W -1.29 -2.41 1.14; W 1.22 1.38 2.35; W -1.30 -2.34 -1.39; W -1.30 2.59 0.92; W 1.16 -1.13 -2.64; W 1.30 1.39 -2.69"}, "path": {"about": "Energies here are r²SCAN's with the quicker settings, over form A, which is the lowest with the final ones. These hops can be repeated without end, and each round advances the guest by 5.05 Å along [0 0 1] on average.", "forms": {"A": {"energy, eV": 0.0, "form": "The guest is on a site of W, 0.01 Å from its centre. Empty site: W (4.6 Å from the guest)."}, "B": {"energy, eV": 0.55, "form": "The guest is on a site of W, 0.03 Å from its centre. Empty site: W (5.0 Å from the guest)."}, "C": {"energy, eV": 0.03, "form": "The guest is on a site of W, 0.02 Å from its centre. Empty site: W (2.8 Å from the guest)."}, "D": {"energy, eV": 0.84, "form": "The guest is on a site of W, 0.05 Å from its centre. Empty site: W (2.8 Å from the guest)."}, "E": {"energy, eV": 0.42, "form": "The guest is on a site of W, 0.02 Å from its centre. Empty site: W (3.1 Å from the guest)."}}, "hops": [{"from": "A", "to": "B", "in which": "an atom of W moves 2.68 Å", "top, eV": 2.87}, {"from": "B", "to": "A", "in which": "an atom of W moves 2.68 Å", "top, eV": 2.87}, {"from": "A", "to": "C", "in which": "an atom of W moves 2.22 Å", "top, eV": 2.1}, {"from": "C", "to": "D", "in which": "the guest moves 2.76 Å", "top, eV": 2.17}, {"from": "D", "to": "E", "in which": "an atom of W moves 2.69 Å", "top, eV": 2.96}, {"from": "E", "to": "E", "in which": "an atom of W moves 2.22 Å", "top, eV": 2.3}, {"from": "E", "to": "D", "in which": "an atom of W moves 2.69 Å", "top, eV": 2.96}, {"from": "D", "to": "C", "in which": "the guest moves 2.76 Å", "top, eV": 2.17}, {"from": "C", "to": "A", "in which": "an atom of W moves 2.22 Å", "top, eV": 2.1}]}, "run_times": ["r²SCAN relaxation of the perfect supercell, in our DFT code (128 atoms): 149 s on 16 vCPUs (AMD EPYC).", "r²SCAN single points at the full cutoff, on the fine mesh with a search for lower electronic states, and on the coarse mesh, in our DFT code (128 atoms): 748 s on 32 vCPUs (Intel Xeon).", "single points in PBEsol, RPBE, optB86b-vdW, in our DFT code, 2 runs (127 to 128 atoms): 363 to 860 s each on 8 vCPUs (AMD EPYC, Intel Xeon).", "relaxations of a reference crystal or molecule in each functional, in our DFT code, 6 runs (1 to 8 atoms): 8 to 35 s each on 8 vCPUs (AMD EPYC).", "a search for forms and paths with the learned potential PET-OMat-S 1.0, which only proposes structures (127 atoms): 369 s on 8 vCPUs (Intel Xeon).", "a stretch of the search for the lowest path, which is many r²SCAN relaxations and elastic bands, in our DFT code (127 atoms): 727 s on one H100.", "r²SCAN single points at the full cutoff, on the fine mesh with a search for lower electronic states, and on the coarse mesh, in our DFT code, 8 runs (127 to 128 atoms): 38 to 58 s each on one H100.", "single points in PBEsol, RPBE, optB86b-vdW, in our DFT code, 2 runs (127 to 128 atoms): 58 to 325 s each on one H100.", "a search for single sites' forms with the learned potential PET-OMat-S 1.0, which only proposes structures, 2 runs (127 to 128 atoms): 88 to 519 s each on 4 vCPUs (AMD EPYC).", "r²SCAN relaxations of one site, in our DFT code, 2 runs (127 to 128 atoms): 580 to 1,594 s each on 8 vCPUs (Intel Xeon, Intel Xeon Platinum 8488C).", "r²SCAN single points at the full cutoff, on the fine mesh with a search for lower electronic states, and on the coarse mesh, in our DFT code (127 atoms): 2,201 s on 16 vCPUs (AMD EPYC)."]}